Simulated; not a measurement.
{"formula": "In6S7", "space_group": "P2_1/m", "property": "point defect", "of": {"defect": "Cl on S's site", "site": ["S", "2e", 0.8313, 0.25, 0.9675]}, "method": {"name": "r²SCAN supercell at one k-point, searched from several starting structures in PBEsol, corrected for its size, and set against HSE06's band edges", "program": "VASP 6.6.1, with our DFT code for the band edges and the permittivity, and pydefect 0.10.1 for the correction", "known_error": "Twenty donors' levels were 0.15 eV from measured ones on average, but the seven deeper than 0.1 eV were 0.4 off and the worst 1.4; formation energies were 0.5 eV off for Schottky and Frenkel pairs, nearly all in halides, and a like calculation of neutral oxygen vacancies was 0.8 eV off."}, "notes": ["Only the nearest neighbours are listed, so longer bonds may be left out."], "caution": "Some of these results are doubtful; see the notes after them.", "structure": {"cell": {"a": 9.168, "b": 3.906, "c": 17.39, "beta": 101.98}, "sites": [["In", "2e", 0.0239, 0.25, 0.1035], ["In", "2e", 0.0711, 0.25, 0.6238], ["In", "2e", 0.327, 0.25, 0.9689], ["In", "2e", 0.4719, 0.25, 0.7768], ["In", "2e", 0.6442, 0.25, 0.4531], ["In", "2e", 0.8172, 0.25, 0.6875], ["S", "2e", 0.1163, 0.25, 0.8485], ["S", "2e", 0.1671, 0.25, 0.4971], ["S", "2e", 0.2381, 0.25, 0.2286], ["S", "2e", 0.537, 0.25, 0.0894], ["S", "2e", 0.5583, 0.25, 0.5898], ["S", "2e", 0.7511, 0.25, 0.324], ["S", "2e", 0.8313, 0.25, 0.9675]], "relaxed_in": "r²SCAN", "starting_structure": "a measured one from the Crystallography Open Database"}, "values": {"host_band_gap_eV": 0.81, "stable_charges": [1, 0], "transition_levels": [{"charges": "+1/0", "above_valence_band_eV": 0.8, "below_conduction_band_eV": 0.01, "kind": "shallow donor"}], "formation_energy_with_fermi_level_at_valence_band_top_eV": {"+1": -0.15, "0": 0.66}, "formation_energy_with_fermi_level_in_mid_gap_eV": 0.26, "growth_for_these_energies": {"favours_the_defect": "most", "chemical_potentials_from_elements_at_0_K_eV": {"Cl": -1.74, "S": -1.01}, "in_equilibrium_with": ["the phases into which the crystal would decompose, in its place", "solid InS (structure by analogy)", "solid InSCl from Alexandria"]}}, "ground_state": {"method": "r²SCAN", "program": "our DFT code", "energy_above_hull_meV_per_atom": 23, "magnetic_order": "none"}, "notes_on_the_results": {"notes": ["Charges from +1 to −1 were calculated, in a supercell of 78 atoms whose images lie 10.0 Å apart. There, at one mean-value k-point, away from Γ, VASP relaxed ten defect structures with PBEsol, and then, with r²SCAN, the best at each charge that the defect held. A relaxation stops, often at its first step in the second functional, once it is predicted to gain under 4 meV more in the first or 8 meV in the second, and that gain is counted. One that runs out of steps may have up to 50 meV left. The size correction (after Kumagai and Oba) uses a static permittivity of 20 to 69 by axis, from our DFT code's perturbation theory with r²SCAN. That functional gives this crystal a direct gap of only 0.46 eV, so the permittivity is a rough one, from a coarse k-mesh that avoids the points of high symmetry. Of three sites it is on the one that is lowest at a charge of +1, by 0.03 and 0.21 eV in PBEsol. Its other charges were started only there, and on another site its levels may differ. Of the seven sites that S has, only three were calculated.", "Aligned by the mean electrostatic potential, HSE06's valence-band top lies 0.22 eV below r²SCAN's, and its conduction-band bottom 0.12 eV above r²SCAN's, whose gap is 0.46 eV with the supercell's settings. Unless it is said below, a deep level stays put while those edges move, so its depth changes by that edge's shift.", "The level (+1/0) is shallow: no deeper state of its electron was found by a search that began in PBEsol, and a hydrogen-like model with a calculated band mass of 0.42 free-electron masses binds it by under 0.01 eV.", "At a charge of +1, it has 5 In at 2.91 to 2.97 Å, where S had 5 In at 2.64 to 2.80 Å.", "These energies put the crystal 23 meV per atom above its competing phases of other formulas, which is within the functional's error, so it is taken as level with them, which narrows the chemical potentials' range or fixes them.", "At a charge of −1 the extra electrons spread widely from each of the search's usual starting structures that settled in PBEsol, whose conduction band lies too low. So four distorted starting structures were relaxed again at a k-point where that band lies 0.42 eV higher. None gave a settled structure with those electrons localised in the gap. A DX centre isn't ruled out.", "With the Fermi level at the valence-band top, the formation energy is 1.61 eV at a charge of −1. By these runs that charge is never stable, and in a larger cell the defect may not keep it.", "Cl₂ is taken as no richer than at 1000 K and 1 bar, and all else is at 0 K. With the Fermi level less than 0.15 eV above the valence-band top its energy is below zero, so it would form until it had pushed the Fermi level back.", "The remaining notes are on the crystal's structure and ground state.", "In r²SCAN, a gap as narrow as this crystal's is often half the real one, or less."]}, "run_times": {"this_property": ["Our DFT code, r²SCAN single point (26 atoms, 16 k-points): 12 s on 4 vCPUs (AMD EPYC).", "Our DFT code, r²SCAN single point (26 atoms, 72 k-points): 11 s on 16 vCPUs (AMD EPYC).", "Our DFT code, HSE06 single point with band energies (26 atoms, 30 k-points, bands at 2 k-points): 4.8 min on 32 vCPUs (AMD EPYC).", "Our DFT code, r²SCAN single point with band energies (26 atoms, 42 k-points, bands at 4 k-points): 11 s on 16 vCPUs (AMD EPYC).", "Our DFT code, r²SCAN DFPT permittivity and Born charges with their ground state (26 atoms, 18 k-points): 5.8 min on 16 vCPUs (AMD EPYC).", "Our DFT code, r²SCAN DFPT Γ-point phonons with their ground state (26 atoms, 18 k-points): 45 min on 16 vCPUs (AMD EPYC).", "pydefect, finite-size charge corrections, 12 runs: 3 to 4 s each on 4 vCPUs (AMD EPYC), summing to 39 s.", "Its runs, timed or not, include those on the perfect crystal, and any on an element, but not those behind its hull of competing phases."]}}